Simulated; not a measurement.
{"material": "amorphous SiO₂/largely crystalline HfO₂ with an oxide layer of 50% Al and 50% Be, at 3.6×10¹⁴ cations/cm²", "family": "thinner and thicker dipole layers between amorphous silica and largely crystalline hafnia", "design": {"dopant": "Be", "codopant": "Al", "share": 50, "cations": 4}, "added_cations_1e14_per_cm2": {"Al": 1.81, "Be": 1.81}, "method": "Learned potentials made this structure. NEP89 quenched the two films, and PET-MAD relaxed them, and then, with every mass set to 25 u, melted the middle of the stack at 5000 K, held it at 3200 K for 4.5 ps, cooled it to 1400 K in 9 ps and then to 100 K, and relaxed it. r²SCAN at 500 eV (PAW, Γ point, dipole correction) then relaxed it for up to 12 steps, towards 0.12 eV/Å. Atoms tagged 0 stayed where the potentials put them, and those tagged 2 moved as one body. The undoped stacks' and crystalline oxides' values were calculated beforehand in the DFT code, with the same PAW files. A threshold shift is the vacuum step of a blank, which is the same stack with a layer of HfO₂, less this stack's. The blank's layer has as many cations as this one. What HSE06 adds to the blank is taken from a blank with eight. No cell was tested for whether bonds still join the silica to the hafnia.", "check_against_measurements": "At this dose the method failed its check. With La, Al and Y, mean shifts from the blank were 0.165 V off, where predicting no shift gives 0.166, though the three came out in the measured order. From the stack with no layer, which wasn't the check's zero, they were 0.05 V off. The measured values were interpolated or scaled from other doses, and the other elements and quantities are unchecked at this one. Measured with Al alone, in other stacks: +40 mV for each 10¹⁴/cm² (Suarez-Segovia et al., IEEE Electron Device Letters), and +0.12 V for 0.56 nm of its oxide (Zheng et al., IEEE Transactions on Electron Devices, 2022). No measured shift was compared for Be.", "limits": "There is no silicon channel, gate metal or fixed charge, and the layer was put at the interface by hand. The potentials have no explicit long-range electrostatics. PET-MAD's energies favour large dipoles more than r²SCAN's do, so it probably exaggerates differences between layers. The slab's free faces can set its gap. The melt's height is fixed by an assumed volume for each oxide, which the added thickness mostly repeats.", "note": "This is one small glass. Its step scatters from glass to glass by 0.6 to 1.2 V, depending on the layer, so only the mean of many is a prediction. A state's shares are as the DFT code divides it among the atoms, and another division would give other shares.", "zero_of_the_shifts": "The blank only adds HfO₂ to HfO₂, which should shift nothing, yet its vacuum step lies 0.21 ± 0.05 V from that of the stack with no layer, for an unknown cause. So the zero of these shifts is unsure by about that much, and those from the blank were mostly more negative than the measured ones.", "threshold_shift_of_all_cells_V": {"mean": 0.135, "standard_error": 0.071, "cells": 126, "mean_from_the_stack_with_no_layer": 0.341}, "r2SCAN": {"vacuum_step_hafnia_less_silica_eV": -2.156, "slab_gap_eV": 3.837, "highest_filled_state_shares": {"Si": 0.03, "O": 0.94, "Hf": 0.02, "Al": 0.0, "Be": 0.01}, "lowest_empty_state_shares": {"Si": 0.0, "O": 0.39, "Hf": 0.61, "Al": 0.0, "Be": 0.0}, "threshold_shift_V": 0.975, "largest_force_left_eV_per_angstrom": 0.083, "dopants": {"Al": {"effective_coordination_number": 4.16, "oxygen_bond_angstrom": 1.818, "share_of_its_oxygens_on_Si": 0.22, "share_of_its_oxygens_on_Hf": 0.78}, "Be": {"effective_coordination_number": 3.18, "oxygen_bond_angstrom": 1.578, "share_of_its_oxygens_on_Si": 0.71, "share_of_its_oxygens_on_Hf": 0.71}}, "Si_O_Si_bridges": 45, "oxygens_on_one_Si": 7, "O_O_bonds": 0}, "structure_from_the_learned_potentials": {"cell_angstrom": [10.5, 10.5, 27.0], "elements": "Si O O O O O O O O O Si Si O Si O O O O O Si O O Si Si Si O O Si O O O O O Si Si Si Si O O O Si O Si O O Si O Si O O O O O O O Si Si O O Si O Si Si O O Si O O O O O Si Hf Hf O Hf Hf O O O Hf O Hf O O O O O O O O O O O Hf Hf O O O O O O O O O O O Hf O O O Hf O Hf Hf O Hf O O Hf O Hf Hf O O Hf O O Hf O O Hf Hf O Hf O O O Hf O Hf O O Hf Al Be O O O O O Al Be", "tags": "010010000000111110100001100110100011110101010110101010110010011000011110111212122212222222211122112221121221121212111212122211122111212111121221111111111", "positions_angstrom": [[1.001, 0.464, 6.163], [1.082, 9.548, 9.87], [0.733, 9.462, 5.537], [10.414, 1.648, 5.822], [10.264, 9.437, 13.997], [9.079, 9.995, 8.5], [3.467, 5.588, 7.375], [7.79, 6.24, 5.175], [2.524, 7.428, 5.55], [0.857, 7.606, 7.488], [3.625, 1.691, 6.627], [9.263, 5.832, 5.758], [9.38, 2.714, 11.909], [4.59, 10.316, 11.849], [5.585, 5.13, 13.254], [8.211, 4.728, 13.123], [7.082, 6.903, 12.001], [1.061, 4.887, 7.725], [0.236, 0.391, 12.04], [0.24, 6.236, 8.118], [2.949, 3.075, 7.114], [9.174, 3.035, 7.855], [0.988, 7.881, 5.886], [7.037, 5.842, 13.238], [2.29, 4.109, 11.202], [4.939, 6.402, 5.227], [7.831, 2.153, 5.797], [0.168, 1.788, 11.343], [0.112, 6.573, 9.713], [4.55, 7.909, 7.307], [4.939, 0.828, 10.59], [6.599, 3.22, 7.855], [0.977, 0.293, 7.769], [2.572, 4.368, 7.988], [7.915, 3.048, 11.189], [0.058, 0.026, 9.035], [1.051, 6.869, 11.04], [7.54, 8.981, 10.346], [10.41, 6.859, 5.165], [5.413, 8.911, 11.792], [3.802, 6.824, 6.342], [7.764, 2.099, 9.889], [9.294, 2.764, 6.231], [7.948, 4.402, 10.143], [5.089, 1.95, 5.959], [6.431, 7.948, 10.971], [2.76, 4.169, 9.608], [7.906, 3.385, 8.832], [1.457, 2.744, 11.438], [3.947, 0.714, 7.86], [2.231, 0.657, 14.776], [9.305, 6.053, 7.382], [10.399, 1.447, 9.781], [6.349, 5.993, 7.337], [1.368, 5.39, 11.596], [4.234, 4.361, 13.705], [7.565, 9.588, 8.831], [6.233, 4.165, 5.4], [2.457, 7.523, 10.515], [6.339, 5.727, 5.73], [6.504, 0.295, 8.605], [4.882, 0.211, 9.07], [2.606, 9.123, 10.312], [2.498, 0.951, 5.715], [7.126, 8.416, 7.812], [6.422, 2.822, 6.268], [9.533, 4.225, 5.506], [0.537, 7.892, 12.254], [5.763, 7.204, 9.666], [3.488, 4.102, 12.272], [3.932, 9.38, 9.392], [5.906, 7.376, 8.042], [0.325, 0.366, 15.468], [8.689, 2.958, 17.716], [8.652, 4.04, 15.892], [8.777, 7.072, 21.406], [5.214, 8.701, 17.611], [1.773, 8.326, 19.822], [3.44, 9.514, 18.196], [1.777, 0.352, 20.016], [3.526, 9.738, 20.305], [5.276, 8.326, 19.824], [7.255, 5.731, 16.457], [0.029, 5.922, 21.829], [3.526, 3.115, 21.777], [8.776, 5.6, 20.02], [0.026, 8.362, 21.778], [5.274, 3.076, 19.82], [7.022, 3.114, 21.776], [7.026, 8.365, 21.781], [3.527, 0.675, 21.83], [0.076, 9.022, 18.154], [6.939, 2.618, 12.401], [8.645, 9.404, 16.048], [3.526, 4.487, 20.305], [0.026, 9.737, 20.308], [5.319, 10.134, 16.079], [6.772, 7.323, 17.501], [0.027, 3.114, 21.774], [7.025, 0.675, 21.835], [1.777, 3.077, 19.82], [7.076, 9.717, 18.16], [10.48, 3.948, 18.131], [3.527, 5.924, 21.832], [5.375, 4.885, 16.47], [8.775, 8.326, 19.824], [5.278, 0.351, 20.016], [7.33, 0.384, 16.315], [4.717, 2.832, 14.215], [5.275, 5.601, 20.017], [1.365, 8.68, 15.72], [7.026, 9.737, 20.31], [10.112, 1.874, 14.389], [1.778, 7.072, 21.404], [5.282, 3.313, 17.707], [7.163, 4.362, 18.193], [4.027, 1.045, 15.133], [8.775, 0.35, 20.021], [7.061, 1.615, 14.659], [5.277, 1.822, 21.404], [9.18, 6.444, 17.087], [8.776, 1.823, 21.405], [5.276, 7.072, 21.406], [7.024, 5.926, 21.83], [3.471, 4.363, 18.108], [8.531, 2.914, 14.039], [3.86, 2.09, 16.891], [0.027, 0.675, 21.831], [1.777, 1.824, 21.403], [1.754, 6.239, 17.096], [3.973, 7.295, 16.973], [1.922, 8.232, 17.556], [7.025, 4.488, 20.305], [6.773, 1.953, 17.517], [0.027, 4.488, 20.304], [3.009, 9.899, 11.713], [9.121, 1.315, 16.745], [0.189, 6.274, 14.61], [8.724, 8.315, 17.683], [1.779, 5.602, 20.013], [0.226, 5.251, 16.236], [3.522, 8.366, 21.775], [8.775, 3.076, 19.821], [1.883, 2.766, 17.614], [3.559, 5.599, 16.556], [5.934, 1.946, 13.419], [1.17, 1.039, 17.22], [4.965, 0.599, 13.222], [3.403, 5.158, 14.827], [7.205, 6.551, 14.685], [1.41, 3.68, 15.992], [0.525, 7.905, 14.286], [0.125, 9.509, 12.526]]}, "structure_after_r2SCAN": {"cell_angstrom": [10.5, 10.5, 27.0], "elements": "Si O O O O O O O O O Si Si O Si O O O O O Si O O Si Si Si O O Si O O O O O Si Si Si Si O O O Si O Si O O Si O Si O O O O O O O Si Si O O Si O Si Si O O Si O O O O O Si Hf Hf O Hf Hf O O O Hf O Hf O O O O O O O O O O O Hf Hf O O O O O O O O O O O Hf O O O Hf O Hf Hf O Hf O O Hf O Hf Hf O O Hf O O Hf O O Hf Hf O Hf O O O Hf O Hf O O Hf Al Be O O O O O Al Be", "tags": "010010000000111110100001100110100011110101010110101010110010011000011110111212122212222222211122112221121221121212111212122211122111212111121221111111111", "positions_angstrom": [[1.001, 0.464, 6.163], [1.076, 9.488, 9.826], [0.733, 9.462, 5.537], [10.414, 1.648, 5.822], [10.165, 9.273, 13.867], [9.079, 9.995, 8.5], [3.467, 5.588, 7.375], [7.79, 6.24, 5.175], [2.524, 7.428, 5.55], [0.857, 7.606, 7.488], [3.625, 1.691, 6.627], [9.263, 5.832, 5.758], [9.396, 2.665, 11.903], [4.553, 10.246, 11.783], [5.542, 5.052, 13.154], [8.09, 4.517, 12.635], [7.071, 6.868, 11.928], [1.061, 4.887, 7.725], [0.247, 0.329, 11.985], [0.24, 6.236, 8.118], [2.949, 3.075, 7.114], [9.174, 3.035, 7.855], [0.988, 7.881, 5.886], [7.013, 5.692, 13.023], [2.294, 4.02, 11.153], [4.939, 6.402, 5.227], [7.831, 2.153, 5.797], [0.143, 1.734, 11.307], [0.113, 6.532, 9.712], [4.55, 7.909, 7.307], [4.905, 0.796, 10.57], [6.599, 3.22, 7.855], [0.977, 0.293, 7.769], [2.572, 4.368, 7.988], [7.916, 3.269, 11.253], [0.056, -0.001, 9.02], [1.11, 6.791, 10.983], [7.53, 8.977, 10.342], [10.41, 6.859, 5.165], [5.394, 8.857, 11.774], [3.802, 6.824, 6.342], [7.75, 2.212, 9.976], [9.294, 2.764, 6.231], [7.981, 4.509, 10.043], [5.089, 1.95, 5.959], [6.42, 7.935, 10.93], [2.776, 4.127, 9.586], [7.906, 3.385, 8.832], [1.444, 2.677, 11.389], [3.947, 0.714, 7.86], [2.163, 0.42, 14.699], [9.305, 6.053, 7.382], [10.374, 1.417, 9.75], [6.349, 5.993, 7.337], [1.429, 5.329, 11.573], [4.223, 4.224, 13.61], [7.565, 9.588, 8.831], [6.233, 4.165, 5.4], [2.49, 7.458, 10.425], [6.339, 5.727, 5.73], [6.504, 0.295, 8.605], [4.883, 0.199, 9.048], [2.604, 9.065, 10.242], [2.498, 0.951, 5.715], [7.126, 8.416, 7.812], [6.422, 2.822, 6.268], [9.533, 4.225, 5.506], [0.599, 7.812, 12.189], [5.738, 7.191, 9.652], [3.521, 3.932, 12.177], [3.943, 9.352, 9.353], [5.906, 7.376, 8.042], [0.232, 0.103, 15.414], [8.633, 2.768, 17.54], [8.614, 3.843, 15.698], [8.7, 6.874, 21.214], [5.134, 8.526, 17.427], [1.697, 8.128, 19.63], [3.36, 9.33, 18.012], [1.7, 0.154, 19.824], [3.449, 9.54, 20.113], [5.199, 8.128, 19.632], [7.21, 5.53, 16.294], [-0.048, 5.724, 21.637], [3.449, 2.917, 21.584], [8.7, 5.402, 19.828], [-0.051, 8.164, 21.586], [5.198, 2.878, 19.628], [6.945, 2.916, 21.584], [6.949, 8.167, 21.589], [3.451, 0.477, 21.638], [0.003, 8.86, 17.957], [6.919, 2.479, 12.361], [8.586, 9.215, 15.877], [3.45, 4.289, 20.113], [-0.051, 9.539, 20.116], [5.247, 9.961, 15.924], [6.697, 7.164, 17.239], [-0.05, 2.916, 21.582], [6.948, 0.477, 21.643], [1.7, 2.879, 19.628], [7.0, 9.523, 17.986], [10.408, 3.772, 17.946], [3.45, 5.726, 21.64], [5.315, 4.729, 16.294], [8.698, 8.129, 19.632], [5.201, 0.153, 19.824], [7.26, 0.189, 16.168], [4.713, 2.727, 14.174], [5.198, 5.403, 19.825], [1.275, 8.469, 15.564], [6.949, 9.539, 20.118], [9.988, 1.58, 14.331], [1.701, 6.874, 21.212], [5.213, 3.142, 17.512], [7.101, 4.184, 18.007], [3.942, 0.878, 15.002], [8.698, 0.152, 19.829], [7.036, 1.42, 14.556], [5.2, 1.624, 21.212], [9.118, 6.246, 16.937], [8.699, 1.625, 21.213], [5.199, 6.874, 21.214], [6.948, 5.728, 21.638], [3.404, 4.207, 17.921], [8.501, 2.676, 13.902], [3.778, 1.914, 16.761], [-0.05, 0.477, 21.638], [1.7, 1.626, 21.211], [1.682, 6.043, 16.922], [3.888, 7.121, 16.81], [1.859, 8.027, 17.388], [6.948, 4.29, 20.113], [6.696, 1.789, 17.33], [-0.05, 4.29, 20.112], [2.982, 9.815, 11.66], [9.053, 1.068, 16.705], [0.095, 6.107, 14.427], [8.656, 8.118, 17.498], [1.702, 5.404, 19.821], [0.157, 5.075, 16.037], [3.445, 8.168, 21.583], [8.698, 2.878, 19.629], [1.809, 2.603, 17.426], [3.484, 5.429, 16.4], [5.912, 1.831, 13.354], [1.106, 0.875, 17.109], [4.911, 0.514, 13.161], [3.331, 5.02, 14.684], [7.378, 6.238, 14.491], [1.308, 3.483, 15.788], [0.454, 7.737, 14.092], [0.122, 9.443, 12.437]]}, "run_times": ["melt and quench of 2 cells with the learned potential PET-MAD, 64 runs (153 atoms): 2,022 to 5,559 s each on 4 vCPUs (AMD EPYC, Intel Xeon).", "r²SCAN relaxation, 128 runs (153 atoms): 87 to 717 s each on 16 vCPUs (AMD EPYC, Intel Xeon).", "HSE06 single point, 4 runs (153 atoms): 352 to 826 s each on 16 vCPUs (AMD EPYC, Intel Xeon)."]}